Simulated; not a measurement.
{"formula": "Fe2IrPt2", "space_group": "Immm", "property": "plasma frequency and Fermi velocity", "method": {"name": "r²SCAN", "program": "The DFT code and BoltzTraP2 26.3.1", "known_error": "In our tests on 28 metals, its plasma frequencies missed the measured ones by 13% in the median and were mostly too high, most of all in the magnets Fe and FeSn, at 1.7 and 2.6 times the measured."}, "notes": ["BoltzTraP2 interpolated the bands from 663 irreducible k-points. The sums over the Fermi surface are at 300 K, without spin–orbit coupling. The plasma frequency is Drude's, unscreened. All electrons are taken to have one mean free path λ, which isn't calculated. Correlations that make electrons heavier are left out.", "These are the figures of the magnetic order that is given, and can change much with that order.", "The remaining notes are on the crystal's structure and ground state.", "r²SCAN puts the magnetic metals Cr, Fe and Co too low in energy beside many of their compounds, so one that has been made can seem unstable, most of all where that element is among its competing phases.", "r²SCAN can give a metal moments that are too large, or that the real one lacks, and can choose the wrong order."], "values": {"plasma_frequency_eV": 4.44, "rms_fermi_velocity_1e5_m_per_s": 4.19, "resistivity_times_mean_free_path_1e-16_ohm_m2": 11.4, "lowest_plasma_frequency_eV": 1.78, "highest_plasma_frequency_eV": 6.32, "resistivity_times_mean_free_path_along_best_axis_1e-16_ohm_m2": 5.87, "resistivity_times_mean_free_path_along_worst_axis_1e-16_ohm_m2": 52.9}, "structure": {"cell": {"a": 2.786, "b": 3.558, "c": 14.169}, "sites": [["Fe", "4i", 0, 0, 0.4027], ["Ir", "2a", 0, 0, 0], ["Pt", "4i", 0, 0, 0.1918]], "relaxed_in": "r²SCAN", "starting_structure": "a calculated one from the Alexandria database"}, "ground_state": {"method": "r²SCAN", "program": "dft", "energy_above_hull_meV_per_atom": 56, "magnetic_order": "antiferromagnetic"}, "notes_on_the_results": {"notes": ["The plasma frequency is 6.32 eV along a, 4.00 along b and 1.78 along c, with a root mean square of 4.44. On their own k-mesh, these sums have 0.60 states per eV and atom at the Fermi level.", "The resistivity times λ is 5.87 × 10⁻¹⁶ Ω m² along a, 13.6 along b and 52.9 along c, with a harmonic mean of 11.4."]}, "run_times": {"this_property": ["r²SCAN single point with band energies, 6 runs (10 atoms, 630 k-points, spin-polarised): from 26 s (bands at 280 k-points) to 58 s (bands at 332 k-points) on 16 vCPUs, summing to 4.4 min.", "BoltzTraP2, band interpolation and Boltzmann transport, 3 runs (10 atoms, 24 bands): from 14 s (280 irreducible k-points) to 19 s (663 irreducible k-points) on 4 vCPUs (Intel Xeon), summing to 48 s.", "Together these used 73 vCPU-minutes."]}}